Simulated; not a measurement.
{"formula": "Y2Pd5Au5", "space_group": "C2/m", "property": "plasma frequency and Fermi velocity", "method": {"name": "r²SCAN", "program": "The DFT code and BoltzTraP2 26.3.1", "known_error": "In our tests on 28 metals, its plasma frequencies missed the measured ones by 13% in the median and were mostly too high, most of all in the magnets Fe and FeSn, at 1.7 and 2.6 times the measured."}, "notes": ["BoltzTraP2 interpolated the bands from 1909 irreducible k-points. The sums over the Fermi surface are at 300 K, without spin–orbit coupling. The plasma frequency is Drude's, unscreened. All electrons are taken to have one mean free path λ, which isn't calculated. Correlations that make electrons heavier are left out."], "structure": {"cell": {"a": 12.109, "b": 4.149, "c": 9.28, "beta": 114.98}, "sites": [["Y", "4i", 0.0838, 0, 0.7478], ["Pd", "2a", 0, 0, 0], ["Pd", "4i", 0.1672, 0, 0.4947], ["Pd", "4i", 0.2556, 0, 0.2533], ["Au", "2d", 0, 0.5, 0.5], ["Au", "4i", 0.3366, 0, 0.9956], ["Au", "4i", 0.4068, 0, 0.7443]], "relaxed_in": "r²SCAN", "starting_structure": "a calculated one from the Alexandria database"}, "values": {"plasma_frequency_eV": 4.0, "rms_fermi_velocity_1e5_m_per_s": 6.32, "resistivity_times_mean_free_path_1e-16_ohm_m2": 20.7, "lowest_plasma_frequency_eV": 2.92, "highest_plasma_frequency_eV": 4.85, "resistivity_times_mean_free_path_along_best_axis_1e-16_ohm_m2": 14.8, "resistivity_times_mean_free_path_along_worst_axis_1e-16_ohm_m2": 35.1}, "ground_state": {"method": "r²SCAN", "program": "dft", "energy_above_hull_meV_per_atom": 30, "magnetic_order": "none"}, "notes_on_the_results": {"notes": ["The plasma frequency is 4.85 eV at 18° from c, 4.01 along b and 2.92 at 18° from the normal to the bc plane, with a root mean square of 4.00. On their own k-mesh, these sums have 0.27 states per eV and atom at the Fermi level.", "The resistivity times λ is 14.8 × 10⁻¹⁶ Ω m² at 16° from c, 20.4 along b and 35.1 at 16° from the normal to the bc plane, with a harmonic mean of 20.7."]}, "run_times": {"this_property": ["r²SCAN single point with band energies, 9 runs (12 atoms, 240 k-points): from 13 s (bands at 111 k-points) to 37 s (bands at 765 k-points) on 16 vCPUs (AMD EPYC), summing to 4.4 min.", "BoltzTraP2, band interpolation and Boltzmann transport, 4 runs (12 atoms, 5 bands): from 6 s (111 irreducible k-points) to 22 s (1,909 irreducible k-points) on 4 vCPUs (AMD EPYC), summing to 42 s.", "Together these used 74 vCPU-minutes."]}}